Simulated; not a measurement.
{"title": "On GaN(0001), with three Cl for every four top Ga atoms, one Ga atom takes 2 OiPr in exchange for the surface's halide", "sort": "ligand exchange", "process": "A model of a step in thermal atomic layer etching. Materials and reagents are varied systematically, so this pair needn't be a known or workable etch.", "surface": "GaN(0001), with three Cl for every four top Ga atoms. The reacting atom is one of the top Ga atoms, chosen for its bonds to Cl. It starts with 3 N and 2 Cl as neighbours, of which no Cl is terminal.", "notation": "Each energy is that of its equation's right side less the left, so it's negative where energy is released. What isn't in square brackets is a gas. OiPr is isopropoxide.", "series": [{"series": "On chlorides, heavier halides and chlorinated surfaces, a metal atom takes 2 OiPr in exchange for the surface's halide", "what_changes": "the surface", "here": "GaN(0001), with three Cl for every four top Ga atoms"}, {"series": "On GaN(0001), with three Cl for every four top Ga atoms, one Ga atom takes 2 of an anionic ligand in exchange for the surface's halide", "what_changes": "the ligand", "here": "OiPr"}, {"series": "On GaN(0001), with three Cl for every four top Ga atoms, one Ga atom takes one OiPr after another", "what_changes": "their number", "here": 2}], "method": {"slab": "The slab was cut from the bulk crystal, with 4 bilayers, and H on three in four of the back's N atoms, which fills its bands. The lowest 2 bilayers and those H are held. For this record DFT relaxed all but the 57 held atoms of the slab's 114 (Ga₄₈N₄₈H₉Cl₉), in a periodic cell of 11.01 by 11.01 Å at 120° (1.05 nm²) that is 32.5 Å high.", "dft": "Plane-wave PAW DFT in our DFT code, with a cutoff of 570 eV (around which the plane waves fade out), a 2×2 mesh of k-points shifted from Γ by 0.5 and 0.5 of a step, Gaussian smearing of 0.02 eV and a dipole correction. Each gas is one molecule in a box, at the same cutoff. Structures were converged on r²SCAN+rVV10's own forces, to 0.03 eV/Å unless a doubt says otherwise, by our optimiser, in which a learned potential only chooses the next point. Each energy is then a single point with a search for lower electronic states, magnetic ones included. The values in HSE06-D3(BJ), rev-vdW-DF2, RPBE and ωB97M-V are such single points on r²SCAN+rVV10's structures, and not those methods' own minima or saddles. RPBE has no dispersion term, so can put a state that dispersion binds, as it does a large adsorbed molecule, far too high.", "search": "Each changed surface was searched with the potential PET-MAD-S 1.6, learned from r²SCAN without spin, with D3(BJ) added, in 144 to 432 relaxations from random starts, short hot dynamics, ligands placed anew and hops of anions. Only forms in which every ligand is whole and bonded to the reacting atom, and no other metal atom has moved by over 1.6 Å, were counted. Those counts include a deeper search, from new starts and with more moves of anions, for the surface with 2 OiPr on its Ga atom and 2 Cl fewer. Molecules' shapes and spins were searched with the learned potential OrbMol-v2. DFT relaxed the lowest one or few of each, and its own lowest is given. A lower form may exist."}, "known_errors": ["This sort missed our check against the temperatures at which chlorosilanes and TiCl₄ begin to etch fluoride powders, which tests only an order. Over 17 cases, the energy of an atom's whole removal from one flat face in r²SCAN+rVV10 put 28 of 38 like pairs (74%) in the measured order, where the mark was 75% and chance gives 50%. Those cases rest on seven slabs, and no other ligand or sort of surface was tested.", "A search with twice the effort and another seed led DFT to a form of one of the changed surfaces over 0.1 eV lower in 11 of 46 repeated cases (by up to 1.33 eV). Those repeats were made without any deeper search. On halides, slabs with 1.5 to 2.1 times the atoms changed 12 cases' energies by 0.076 eV on average (2.1% of their mean size), and by at most 0.22. VASP, on the same structures and where it found the same total moments, changed 26 cases' energies by 0.035 eV on average (1.3% of their mean size), and by at most 0.18. A finer k-mesh changed 24 cases' energies by 0.007 eV on average (0.2% of their mean size), and by at most 0.08.", "With two or more ligands on the atom, one search alone can miss a far lower form. ", "Molecules and crystals passed our check of the changes between like cases, against measured or tabulated enthalpies, which include the vibrations that these energies lack. r²SCAN+rVV10's mean errors, with their shares of the enthalpies' mean size, were 0.17 eV (5%) for 19 sublimations of halides, 0.10 eV (9%) for 13 gaseous dimers and adducts, 0.31 eV (33%) for 9 gas reactions that each exchange two to four F for Cl (half of it from InF₃ alone) and 0.33 eV (35%) for 4 reactions that form gaseous acetylacetonates. In the first two groups its values mostly lie above the enthalpies. On r²SCAN+rVV10's structures the four shares were 4, 8, 50 and 52% in HSE06-D3(BJ); 11, 10, 39 and 46% in rev-vdW-DF2; 43, 42, 41 and 53% in RPBE; 4, 5, 35 and 24% in ωB97M-V.", "Energies are electronic ones, extrapolated to no smearing, with no zero-point, thermal or entropy terms and no spin–orbit coupling. They hold for this slab and coverage, and the slab's size wasn't varied for this case.", "These are differences between minima. No barrier was calculated, nor any decomposition of the ligands, and each gas is the one written molecule, though some would condense or form larger ones."], "doubts": ["The slab is undoped, so the field of the crystal's spontaneous polarisation isn't screened by carriers."], "values": [{"quantity": "energy to take up the last ligand from its acid", "definition": "[the surface with 1 OiPr on its Ga atom and 1 Cl fewer] + iPrOH → [the surface with 2 OiPr on its Ga atom and 2 Cl fewer] + HCl", "eV": {"r²SCAN+rVV10": 0.78, "HSE06-D3(BJ)": 0.9, "rev-vdW-DF2": 0.83, "RPBE": 1.69, "ωB97M-V": 0.7}, "agreement": "The 4 methods with dispersion agree on the sign, and span 0.20 eV, or 26% of r²SCAN+rVV10's value. RPBE, without dispersion, has the same sign as r²SCAN+rVV10."}], "notes": ["With 1 OiPr, 3 of the surface's own Cl have gone to new sites, and that state's energy includes this, on which the methods can differ much.", "In the search for the surface with 2 OiPr on its Ga atom and 2 Cl fewer, the learned potential met a form 0.26 eV below its own lowest, in which a ligand was no longer bonded to the reacting atom, and which DFT didn't calculate. That form was passed over, so the state may be metastable.", "With 2 OiPr, 4 of the surface's own Cl have gone to new sites, and that state's energy includes this, on which the methods can differ much."], "states": {"about": "All of these are r²SCAN+rVV10's, unless a key names another method. An atom's number is its place in the cell, and a bonded neighbour is any atom within about 1.3 times the sum of the covalent radii. A slab's gap and edges are those of the whole thin slab at its k-points, surface states and underside included, so they aren't the material's own. Those points omit Γ, so they can overstate even the slab's gap, and serve only to compare states. The dipole is the whole cell's, and is positive where its positive end is on top. Numbers differ from state to state. Positions are those of the reacting atom, its ligands and their bonded neighbours, or of the atoms around a vacancy, with the vacuum along +z.", "each": [{"state": "the starting surface", "formula": "Ga₄₈N₄₈H₉Cl₉", "bonded_neighbours_Å": {"Ga90": "N74 1.95, N78 1.97, N81 1.98, Cl111 2.58, Cl107 2.64"}, "bonds_that_tie_it_to_the_surface_Å": {"Ga90": [1.95, 1.97, 1.98, 2.58, 2.64]}, "bader_charges_e": {"Ga90": 1.68}, "gap_eV": {"r²SCAN+rVV10": 3.03, "HSE06-D3(BJ)": 3.75}, "band_edges_from_the_vacuum_eV": {"r²SCAN+rVV10": {"highest_filled": -7.92, "lowest_empty": -4.89}, "HSE06-D3(BJ)": {"highest_filled": -8.5, "lowest_empty": -4.75}}, "dipole_e_Å": -2.03, "positions_Å": "N74 3.71 -0.10 14.73; N78 3.63 3.10 14.79; N81 6.39 1.68 14.70; Ga90 4.57 1.50 15.44; Cl107 2.76 0.96 17.29; Cl111 6.00 0.35 17.26"}, {"state": "the surface with 1 OiPr on its Ga atom and 1 Cl fewer", "formula": "Ga₄₈C₃H₁₆N₄₈OCl₈", "other_starts_relaxed_by_dft_lie_higher_by_eV": [0.0, 0.0, 0.0], "bonded_neighbours_Å": {"Ga90": "N74 1.94, N81 1.96, N78 1.99, O114 2.08, Cl106 2.79"}, "bonds_that_tie_it_to_the_surface_Å": {"Ga90": [1.94, 1.96, 1.99, 2.79]}, "ligands'_bonds_to_metal_atoms_Å": ["OiPr: O114–Ga90 2.08, O114–Ga93 2.10"], "rise_from_its_starting_place_Å": 0.03, "bader_charges_e": {"Ga90": 1.73, "O114": -1.18, "sum over the ligands": -0.62}, "gap_eV": {"r²SCAN+rVV10": 3.03, "HSE06-D3(BJ)": 3.76}, "dipole_e_Å": -1.66}, {"state": "the surface with 2 OiPr on its Ga atom and 2 Cl fewer", "formula": "Ga₄₈C₆H₂₃N₄₈O₂Cl₇", "other_starts_relaxed_by_dft_lie_higher_by_eV": [0.0, 0.0, 0.0], "bonded_neighbours_Å": {"Ga90": "N78 1.94, N81 1.99, N74 2.02, O124 2.09, O113 2.33"}, "bonds_that_tie_it_to_the_surface_Å": {"Ga90": [1.94, 1.99, 2.02]}, "ligands'_bonds_to_metal_atoms_Å": ["OiPr: O113–Ga90 2.33, O113–Ga91 2.17, O113–Ga94 2.09", "OiPr: O124–Ga88 2.03, O124–Ga90 2.09"], "rise_from_its_starting_place_Å": 0.1, "bader_charges_e": {"Ga90": 1.76, "O113": -1.19, "O124": -1.21, "sum over the ligands": -1.27}, "gap_eV": {"r²SCAN+rVV10": 2.98, "HSE06-D3(BJ)": 3.72}, "band_edges_from_the_vacuum_eV": {"r²SCAN+rVV10": {"highest_filled": -6.77, "lowest_empty": -3.78}, "HSE06-D3(BJ)": {"highest_filled": -7.35, "lowest_empty": -3.63}}, "dipole_e_Å": -1.38, "positions_Å": "N74 3.76 -0.02 14.84; N78 3.66 3.21 14.67; N81 6.37 1.63 14.76; Ga88 1.92 3.08 15.50; Ga90 4.53 1.71 15.54; Ga91 4.62 4.70 15.39; Ga94 7.24 3.25 15.48; O113 5.61 3.37 16.77; C114 5.48 3.69 18.20; C115 6.41 2.93 19.14; C116 5.66 5.18 18.44; H117 4.45 3.42 18.42; H118 6.26 3.35 20.14; H119 7.45 3.07 18.87; H120 6.21 1.87 19.18; H121 6.69 5.45 18.65; H122 5.04 5.50 19.29; H123 5.31 5.78 17.60; O124 2.92 1.95 16.85; C125 2.54 1.44 18.17; C126 2.08 2.51 19.14; C127 3.68 0.64 18.76; H128 1.68 0.78 18.01; H129 2.90 3.15 19.48; H130 1.29 3.13 18.73; H131 1.68 2.00 20.02; H132 4.15 -0.03 18.04; H133 3.31 0.02 19.58; H134 4.44 1.30 19.16"}, {"state": "iPrOH", "formula": "C₃H₈O", "bonded_neighbours_Å": {"H1": "O2 0.96"}, "bader_charges_e": {"H1": 0.55, "O2": -1.11}}, {"state": "HCl", "formula": "HCl", "bonded_neighbours_Å": {"H1": "Cl2 1.28"}, "bader_charges_e": {"H1": 0.29, "Cl2": -0.29}}]}, "run_times": ["r²SCAN+rVV10 relaxation in our DFT code, with the learned potential PET-MAD choosing the steps, 9 runs (114 to 134 atoms): 88 to 245 s each on 16 vCPUs (AMD EPYC, Intel Xeon).", "r²SCAN+rVV10 single point in our DFT code, with a search for lower electronic states, 9 runs (114 to 134 atoms): 171 to 369 s each on 16 vCPUs (AMD EPYC, Intel Xeon, Intel Xeon 6975P-C).", "search for low forms with the learned potential PET-MAD and D3(BJ), 4 runs (114 to 134 atoms): 891 to 3,644 s each on 16 vCPUs (AMD EPYC, Intel Xeon).", "rev-vdW-DF2 single point in our DFT code, with a search for lower electronic states, 3 runs (114 to 134 atoms): 173 to 218 s each on 16 vCPUs (AMD EPYC 9755, Intel Xeon).", "RPBE single point in our DFT code, with a search for lower electronic states, 3 runs (114 to 134 atoms): 128 to 165 s each on 16 vCPUs (AMD EPYC, Intel Xeon, Intel Xeon 6975P-C).", "HSE06-D3(BJ) single point in our DFT code, with a search for lower electronic states, 3 runs (114 to 134 atoms): 27 to 39 s each on one H100.", "ωB97M-V single point in our DFT code, with a search for lower electronic states, 3 runs (114 to 134 atoms): 77 to 80 s each on one H100.", "search for a molecule's low forms with the learned potential OrbMol-v2, 2 runs (2 to 12 atoms): 9 to 19 s each on 8 vCPUs (AMD EPYC).", "r²SCAN+rVV10 relaxation of a molecule in our DFT code, with the learned potential OrbMol-v2 choosing the steps, 2 runs (2 to 12 atoms): 13 to 18 s each on 16 vCPUs (AMD EPYC).", "r²SCAN+rVV10 single point of a molecule in our DFT code, with a search for lower electronic states, 2 runs (2 to 12 atoms): 37 to 40 s each on 8 vCPUs (AMD EPYC).", "rev-vdW-DF2 single point of a molecule in our DFT code, with a search for lower electronic states, 2 runs (2 to 12 atoms): 21 to 24 s each on 8 vCPUs (AMD EPYC).", "RPBE single point of a molecule in our DFT code, with a search for lower electronic states, 2 runs (2 to 12 atoms): 9 to 14 s each on 8 vCPUs (AMD EPYC).", "HSE06-D3(BJ) single point of a molecule in our DFT code, with a search for lower electronic states, 2 runs (2 to 12 atoms): 17 to 32 s each on 8 vCPUs (AMD EPYC).", "a run of our DFT code that needed more memory (12 atoms): 41 s on 8 vCPUs (AMD EPYC).", "ωB97M-V single point of a molecule in our DFT code, with a search for lower electronic states (12 atoms): 16 s on one H200.", "ωB97M-V single point of a molecule in our DFT code, with a search for lower electronic states (2 atoms): 60 s on 8 vCPUs (AMD EPYC)."]}